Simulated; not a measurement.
{"property": "core-level binding energies and their shifts (XPS)", "surface": "hydroxylated monoclinic HfO₂(001), with 7.6 bridging OH per nm²", "species": "iPrOH (isopropanol), adsorbed whole. Its O is bonded to 1 Hf of the surface. It donates 1 hydrogen bond.", "structure_from": "r²SCAN+rVV10 in our DFT code relaxed it, after a search with a learned potential. It's the lowest structure found in which the adsorbate stays whole, and its reactions, which may lead lower, weren't searched for. In that functional it lies at -1.28 eV from the clean slab and the free adsorbate.", "series": ["Core levels after adsorption of water and the alcohols, ROH, on hydroxylated monoclinic HfO₂(001), with 7.6 bridging OH per nm², changing the group R", "Core levels after adsorption of iPrOH on hydroxylated HfO₂, changing its form and face", "Core levels after adsorption of iPrOH on monoclinic HfO₂(001), changing how the surface is ended"], "slab": "The slab was cut from the bulk crystal, with 4 trilayers, of which the lowest is held. Water was split on it, at places that were sought with the learned potential PET-MAD and ranked in r²SCAN+rVV10. Its back has the same ending, which is held too. Here its cell has 24 H, 73 O, 32 Hf and 3 C in all, on 1.06 nm², which makes 0.95 of the added species per nm².", "definition": "A binding energy is the energy that takes one electron out of that atom's core shell, with the other electrons relaxed and the nuclei held, as in the main line of an X-ray photoelectron spectrum (XPS). It counts from the clean face's vacuum level, with the substrate's own lines held where they are on the clean face, as spectra are aligned in practice. A measured spectrum counts from the sample's Fermi level, and so lies several eV lower, so it's the distances between the lines here, the substrate's included, that compare with one. A shift is this line less the other, so that a positive one is a higher binding energy. Its initial-state part is the change in the depth of the shell's Kohn–Sham level without a hole, and its final-state part is the rest, which is negative where the hole is better screened. Satellites, multiplets and vibrations are left out.", "method": "Plane-wave PAW DFT in VASP 6.6.1, in r²SCAN, HSE06 and PBEsol, all on that one structure, with a cutoff of 450 eV, real-space projectors, Gaussian smearing of 0.05 eV, the Γ point, and the Coulomb kernel cut off across the vacuum. The PAW files are H, O, Hf_sv_GW and C. Each energy is the difference of two self-consistent total energies, with and without the hole (ΔSCF). The hole is spherical and has no spin, and the rest of the core is frozen. The runs have no spin. The electron leaves the slab. Our own classical correction turns the thin slab, with a hole in every cell, into a thick solid with one hole. It treats the hole as a charge in a layered dielectric (after Komsa and Pasquarello, Phys. Rev. Lett. 110, 095505, 2013), whose permittivity is the slab's own answer to a field in r²SCAN. With a hole the bands' fillings are held, with few or no empty bands, so VASP's warnings of too few bands and of their order are expected. The energy is minimised until a step gains under 3 meV, or for at most 16 steps (twice, if those still gain over 30), in PBEsol from the ground state's orbitals, and then in each other functional from the last one's. That aims at the state which grows out of the ground state, though where the hole pulls an empty level down, electrons can drift into it. Charges are Bader's, from critic2, and count the hole's own. They're only a rough guide to a shift, since a hole makes its atom's basin swell, and the border between two atoms of one element moves easily. So a species' gain of Bader electrons overstates what the hole draws from the slab, most of all where its atom is bonded to the surface. A bond here is a distance within about 0.4 Å of the sum of two covalent radii.", "scale": "The calculation gives only differences, so each functional is made to match one measured line of each element, which no shift depends on: O 1s at 539.9 eV in H2O gas (as given by Ozaki et al., 2016); C 1s at 290.84 eV in CH4 gas (as given by Wang and Chong, 2025); Hf 4f7/2 at 14.2 eV from the Fermi level in hafnium (as given by the X-Ray Data Booklet), with HSE06 made to match r²SCAN on HfCl4 gas instead. ", "known_errors": "Our lab check was on OH, water and small molecules on oxides, half of them on TiO₂. r²SCAN missed 14 measured shifts between two lines of one element in one sample by 0.30 eV on average, or 11% of their mean size (HSE06 by 0.31 eV and PBEsol by 0.29 eV), and by 1.1 at most, and had the right sign in 14 of the 14 of 0.2 eV or more. It missed 4 distances between lines of unlike elements by 0.34 eV on average, or 0.16% (HSE06 by 0.26 eV and PBEsol by 0.53 eV), and by 0.5 at most. That met our own marks. It had no case like this one, with such a species on this sort of substrate, so these values' errors may be larger. A transition metal's own line in a compound is less sure: r²SCAN missed 6 measured shifts of Ti, Cr, Fe and Co between gases by 0.45 eV on average, or 18% (HSE06 by 0.30 eV). The scale of Hf is set in a metallic crystal, and carries over to other materials less well. On such scales r²SCAN's binding energies of gases were off from measurements by -0.1 to +0.1 eV for Sn, -1.2 to -0.3 eV for Ti, -1.1 to -0.3 eV for Cr, +0.3 to +0.4 eV for Fe and +0.2 to +0.9 eV for Co (at most 0.3%), and no other element was tested. A distance between such a line and another element's has that error too, and shifts between like compounds should be surer. On the molecules by which we chose the PAW files, r²SCAN's shifts differed on average from those of all-electron PySCF, whose whole core relaxes, by 0.03 eV for O (2%; 8 molecules; 0.05 eV in the final-state part alone), 0.05 eV for C (1%; 10 molecules; 0.03 eV in the final-state part alone) and 0.04 eV for Hf (2%; 3 molecules; 0.25 eV in the final-state part alone). In tests on a few insulators and semiconductors, a line moved by 0.03 eV on average and 0.16 at most with the holes twice as far apart, at the same coverage (21 holes, in PBEsol); by 0.03 eV on average and 0.10 at most with a thicker slab (9 holes, in PBEsol); by 0.01 eV on average and 0.08 at most with a finer k-mesh (15 holes, in PBEsol); by 0.03 eV on average and 0.13 at most with a cutoff of 600 eV and exact projectors (9 holes, in r²SCAN). Between our thin slabs of one compound, the distance of the substrate's own lines from each other varies by up to about 0.4 eV (0.7 in SrTiO₃). No shift of a surface species from a free molecule was checked against measurements, and such a one also has the error of the face's vacuum level. The lines are for this coverage, and include the field of the species in the other cells. In three PBEsol tests outside metals, a quarter of the coverage moved a line by 0.14 to 0.37 eV, or 14 to 27% of the species' change to the vacuum level. A line also depends on its structure: bonds 0.02 Å shorter moved one molecule's Hf 4f by 0.22 eV.", "substrate": {"about": "Its own lines are of a hole on one atom near the clean slab's middle, which is only 5 Å under its outermost atoms, moved by their initial-state shifts to the mean of that element's atoms there.", "binding_energy_eV": {"Hf 4f7/2": {"r²SCAN": 21.39, "HSE06": 21.39, "PBEsol": 21.0}, "O 1s": {"r²SCAN": 535.3, "HSE06": 535.31, "PBEsol": 535.4}}, "standard_deviation_of_those_atoms'_levels_in_r²SCAN_eV": {"Hf": 0.03, "O": 0.16}, "electronic_permittivity_in_the_slab's_middle_in_r²SCAN": 4.3, "change_of_the_vacuum_level_from_the_clean_face's_in_r²SCAN_eV": -0.69}, "lines": [{"line": "O 1s", "atom": "O1", "which_is": "O in iPrOH, bonded to H and C, and to Hf of the surface", "atoms_like_it_with_itself": 1, "bond_lengths_ang": {"H": [0.99], "C": [1.46], "surface Hf": [2.34]}, "hydrogen_bonds": ["donated to O, 1.92 Å from the H"], "height_over_the_clean_face's_outermost_heavy_atom_ang": 0.8, "binding_energy_eV": {"r²SCAN": 538.34, "HSE06": 538.37, "PBEsol": 538.33}, "shifts": [{"from": "the substrate's own line", "eV": {"r²SCAN": 3.04, "HSE06": 3.06, "PBEsol": 2.93}, "initial-state_part_in_r²SCAN_eV": 1.78, "final-state_part_in_r²SCAN_eV": 1.26}, {"from": "free iPrOH's O bonded to H and C", "eV": {"r²SCAN": -0.16, "HSE06": -0.12, "PBEsol": -0.23}, "initial-state_part_in_r²SCAN_eV": 1.74, "final-state_part_in_r²SCAN_eV": -1.9}], "in_r²SCAN": {"bader_charge_without_and_with_the_hole_e": [-1.25, -0.79], "species'_gain_of_bader_electrons_with_the_hole": 0.17, "correction_for_the_hole's_images_already_included_eV": 3.39}}, {"line": "C 1s", "atom": "C2", "which_is": "C in iPrOH, bonded to H, O and 2 C", "atoms_like_it_with_itself": 1, "bond_lengths_ang": {"H": [1.09], "O": [1.46], "C": [1.51, 1.51]}, "height_over_the_clean_face's_outermost_heavy_atom_ang": 2.2, "binding_energy_eV": {"r²SCAN": 292.09, "HSE06": 292.19, "PBEsol": 292.05}, "shifts": [{"from": "free iPrOH's C bonded to H, O and 2 C", "eV": {"r²SCAN": -0.16, "HSE06": -0.12, "PBEsol": -0.25}, "initial-state_part_in_r²SCAN_eV": 1.03, "final-state_part_in_r²SCAN_eV": -1.19}], "in_r²SCAN": {"bader_charge_without_and_with_the_hole_e": [0.45, -0.59], "species'_gain_of_bader_electrons_with_the_hole": 0.11, "correction_for_the_hole's_images_already_included_eV": 3.59}}, {"line": "C 1s", "atom": "C3", "which_is": "C in iPrOH, bonded to 3 H and C", "atoms_like_it_with_itself": 2, "bond_lengths_ang": {"H": [1.09, 1.09, 1.09], "C": [1.51]}, "height_over_the_clean_face's_outermost_heavy_atom_ang": 3.0, "binding_energy_eV": {"r²SCAN": 290.49, "HSE06": 290.54, "PBEsol": 290.44}, "shifts": [{"from": "free iPrOH's C bonded to 3 H and C (the mean of 2 such atoms, at 290.64 eV in r²SCAN, which lie from 290.56 to 290.73)", "eV": {"r²SCAN": -0.15, "HSE06": -0.12, "PBEsol": -0.23}, "initial-state_part_in_r²SCAN_eV": 0.86, "final-state_part_in_r²SCAN_eV": -1.01}], "in_r²SCAN": {"bader_charge_without_and_with_the_hole_e": [0.01, -1.11], "species'_gain_of_bader_electrons_with_the_hole": 0.08, "range_of_the_like_atoms'_initial-state_shifts_from_this_one_eV": [0.0, 0.05], "correction_for_the_hole's_images_already_included_eV": 3.73}}, {"line": "Hf 4f7/2", "atom": "Hf4", "which_is": "surface Hf bonded to 6 O, and to O of the species", "atoms_like_it_with_itself": 1, "bond_lengths_ang": {"O": [1.98, 2.06, 2.12, 2.15, 2.19, 2.25], "species O": [2.34]}, "height_over_the_clean_face's_outermost_heavy_atom_ang": -1.1, "binding_energy_eV": {"r²SCAN": 21.44, "HSE06": 21.44, "PBEsol": 21.05}, "shifts": [{"from": "the substrate's own line", "eV": {"r²SCAN": 0.04, "HSE06": 0.05, "PBEsol": 0.05}, "initial-state_part_in_r²SCAN_eV": -0.16, "final-state_part_in_r²SCAN_eV": 0.2}], "in_r²SCAN": {"bader_charge_without_and_with_the_hole_e": [2.64, 2.8], "correction_for_the_hole's_images_already_included_eV": 3.03}}], "agreement_of_the_functionals": {"shifts_whose_sign_they_agree_on": 4, "shifts_whose_sign_they_disagree_on": 0, "other_shifts_within_0.1_eV_of_zero_in_one_or_more": 1, "their_mean_span": "0.10 eV, or 14% of the shifts' mean size"}, "clean_face's_top_atoms'_binding_energies_in_r²SCAN_eV": ["O bonded to H and 2 Hf, 0.0 Å deep: 536.45", "Hf bonded to 6 O, 1.2 Å deep: 21.38", "Hf bonded to 7 O, 1.5 Å deep: 21.54", "O bonded to 2 Hf, 0.3 Å deep: 534.67", "O bonded to 3 Hf, 1.7 Å deep: 535.20", "O bonded to 4 Hf, 2.8 Å deep: 535.68", "O bonded to H and 2 Hf, 0.7 Å deep: 536.60"], "structure": {"about": "In Å, with z along the outward normal. The atoms with lines are numbered, and the rest of the species and the slab's nearest atoms follow.", "cell_ang": [[10.179, 0.0, 0.0], [0.0, 10.368, 0.0], [0.0, 0.0, 26.0]], "atoms": ["O1 0.00 0.00 0.00", "C2 -0.35 -0.33 1.38", "C3 -0.24 0.93 2.22", "Hf4 -1.01 -0.89 -1.91", "C 0.52 -1.46 1.87", "H 0.79 1.30 2.21", "H -0.89 1.71 1.83", "H -0.53 0.72 3.25", "H -1.39 -0.65 1.30", "H 0.42 -2.34 1.24", "H 1.57 -1.16 1.87", "H 0.25 -1.73 2.89", "H 0.98 0.09 -0.09", "O 2.64 0.13 -1.06", "H 1.37 -1.62 -0.95", "O -2.54 0.08 -1.11", "O 0.24 0.60 -2.59", "O -1.56 -2.38 -3.31", "O -1.87 -2.48 -0.74", "O 0.79 -2.09 -1.57", "O -2.05 0.13 -3.61", "H -1.21 1.98 -0.46", "H -1.32 -3.18 -0.38", "H -3.70 -1.26 -1.13", "Hf 1.99 1.62 -2.30", "O -1.81 2.62 -0.84", "Hf -3.12 1.59 -2.28", "Hf -3.08 -3.56 -2.25", "O 3.20 -2.51 -0.80", "Hf -0.48 1.23 -4.54", "O 0.81 3.22 -1.46", "H 3.82 2.01 -0.40", "O -4.33 -1.94 -1.49", "Hf -2.69 -1.39 -4.96", "O 3.26 2.67 -0.83"]}, "run_times": ["the ground state of a slab in VASP, in PBEsol and then r²SCAN and then HSE06, with its answer to a field (132 atoms): 2,588 s on 16 vCPUs (AMD EPYC).", "a core hole of a slab in VASP, in PBEsol and then r²SCAN and then HSE06, 4 runs (132 atoms): 1,388 to 1,651 s each on 16 vCPUs (AMD EPYC, Intel Xeon)."]}